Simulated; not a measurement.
{"formula": "BiAm3O3", "space_group": "C2/m", "property": "relaxed structure and formation energy", "method": {"name": "r²SCAN", "program": "dft", "known_error": "On compounds of Pa to Cm in our tests, with or without rVV10, it missed over 50 measured formation enthalpies by 0.07 to 0.08 eV per atom and 147 volumes by 2.2% on average."}, "notes": ["DFT took every step of the relaxation. No distortion of lower symmetry was looked for, except any that an order of spins or orbitals brings, so the crystal may be unstable against one.", "The values with spin–orbit coupling rest on a further run, with no atom moved and the spins started along c. All the others leave it out. With Pa to Cm we haven't tested the coupling's effect on the formation energy against measurement, and it can differ much between functionals and between programs.", "The hull is built from a list of measured and predicted phases of these elements, in the same method. Most of those were relaxed by a learned potential and then loosely by DFT, which in a few left the potential's cell as it was.", "In our tests the cohesive energies of Th to Cm missed by up to 1 eV per atom.", "Without spin–orbit coupling, which lowers free atoms of Tl, Pb, Bi and Po, the cohesive energy is too high.", "The density takes Am's mass number as 243.", "The states at the Fermi level are averaged over about 0.1 eV.", "A label such as Am1 counts that element's sites, in the structure's order.", "Our list of phases has no other structure of this formula, so none was compared.", "Nearly all the compounds of Am from which the hull is built are copies of like elements' compounds, so a missing competing phase is likelier than usual.", "A partly filled 5f shell has several states in r²SCAN, and a calculation can end in one that is up to 0.1 eV per atom above the lowest, with another gap and another ranking of the magnetic orders. In our tests, r²SCAN's volumes for metals with moments on americium ran from 4 to 15% too large. In our tests against measurement, r²SCAN bound trivalent americium too weakly, by about 0.8 eV for each Am atom, and tetravalent by 0.4. So it can make americium divalent where it really isn't.", "The moments on americium are the spins alone, without the orbital moment. In trivalent americium, the usual kind, the orbital moment cancels the spin, so americium may really have no moment.", "Americium has no stable isotope, so this crystal is radioactive.", "DFT can miss strong correlation in the 5f bands of americium, so the real states at the Fermi level may be quite different.", "Without a U, r²SCAN can turn an insulating oxide or halide with moments into a metal.", "r²SCAN can give a metal moments that are too large, or that the real one lacks, and can choose the wrong order."], "values": {"formation_energy_eV_per_atom": -2.588, "energy_above_hull_meV_per_atom": 0, "cohesive_energy_eV_per_atom": 5.11, "band_gap_eV": 0.0, "states_at_fermi_level_per_eV_per_atom": 0.62, "unenhanced_sommerfeld_coefficient_mJ_per_K2_per_mol_of_atoms": 1.47, "density_g_per_cm3": 11.31, "volume_Å3_per_atom": 20.69, "magnetic_order": "ferromagnetic", "kind_of_order_is_decided_in_this_method": true, "net_moment_μB_per_formula_unit": 18.47, "formation_energy_with_spin_orbit_eV_per_atom": -2.645, "band_gap_with_spin_orbit_eV": 0.0, "states_at_fermi_level_with_spin_orbit_per_eV_per_atom": 0.76, "dimensions_of_bonding": 3, "is_polar": false, "nearest_neighbours_Å": {"Am–O": 2.26, "Bi–Am": 3.36}, "neighbours": {"Bi": "8 Am at 3.36 to 3.55 Å", "Am1": "4 O (1 at 2.26, 2 at 2.32 and 1 at 2.35 Å) and 2 Bi at 3.40 Å [AmO₄, with angles of 82, 107, 114 and 163°]", "Am2": "4 O (2 at 2.30, 1 at 2.34 and 1 at 2.61 Å) and 4 Bi (2 at 3.49 and 2 at 3.55 Å)", "Am3": "4 O (1 at 2.30, 2 at 2.32 and 1 at 2.47 Å) and 2 Bi at 3.36 Å [AmO₄, with angles of 83, 102, 114 and 171°]", "O1": "4 Am (2 at 2.32, 1 at 2.35 and 1 at 2.47 Å)", "O2": "4 Am (1 at 2.26, 2 at 2.30 and 1 at 2.34 Å)", "O3": "4 Am (1 at 2.30, 2 at 2.32 and 1 at 2.61 Å)"}, "shortest_distances_of_other_pairs_Å": {"Am–Am": 3.6, "Bi–Bi": 3.88}, "lowest_mixture_of_other_formulas": [{"formula": "Am2O3", "space_group": "Ia-3", "share_of_atoms": 0.357, "formation_energy_eV_per_atom": -3.215}, {"formula": "BiAm2O2", "space_group": "I4/mmm", "share_of_atoms": 0.357, "formation_energy_eV_per_atom": -2.431, "structure_is_by_analogy": true}, {"formula": "Am2BiO", "space_group": "P4/nmm", "share_of_atoms": 0.286, "formation_energy_eV_per_atom": -1.934, "structure_is_by_analogy": true}], "energy_above_that_mixture_meV_per_atom": -18}, "structure": {"cell": {"a": 13.91, "b": 3.895, "c": 12.279, "beta": 119.42}, "sites": [["Bi", "4i", 0.1159, 0, 0.1735], ["Am", "4i", 0.1538, 0, 0.7026], ["Am", "4i", 0.3784, 0, 0.0645], ["Am", "4i", 0.3716, 0, 0.5965], ["O", "4i", 0.1708, 0, 0.5213], ["O", "4i", 0.1937, 0, 0.9047], ["O", "4i", 0.4383, 0, 0.3016]], "relaxed_in": "r²SCAN", "before_relaxation": {"source": "a guess, made by putting other elements into another crystal's structure, with its cell estimated from like compounds, by learned potentials and a fit to DFT's volumes", "space_group": "C2/m", "cell": {"a": 14.621, "b": 3.875, "c": 12.391, "beta": 123.56}, "sites": [["Bi", "4i", 0.0955, 0, 0.1435], ["Am", "4i", 0.1492, 0, 0.6947], ["Am", "4i", 0.3714, 0, 0.0773], ["Am", "4i", 0.3718, 0, 0.5936], ["O", "4i", 0.1809, 0, 0.5274], ["O", "4i", 0.1962, 0, 0.8999], ["O", "4i", 0.4402, 0, 0.3137]]}}, "notes_on_the_results": {"notes": ["Through their 4 O, Am1 and Am3 each share edges with 2 Am, and corners with 8 Am (Am–O–Am 105 to 120°). Through its 4 O, Am2 shares edges with 4 Am, and corners with 4 Am (Am–O–Am 105 to 120°). That count leaves out Bi.", "The formation energy is relative to rhombohedral Bi, distorted double hcp Am (antiferromagnetic in r²SCAN, unlike the real metal) and O₂ molecules.", "The relaxed crystal is itself among the listed phases, one built by analogy with a form of Gd₃BiO₃."]}, "run_times": {"relaxation_and_ground_state": ["r²SCAN single point (14 atoms, 36 k-points, spin-polarised): 44 s on 4 vCPUs (AMD EPYC).", "r²SCAN single point, 38 runs (spin-polarised): from 32 s (14 atoms, 160 k-points, light settings) to 8.4 min (56 atoms, 72 k-points, light settings) on 16 vCPUs, summing to 57 min.", "r²SCAN single point (28 atoms, 80 k-points, spin-polarised, light settings): 5.8 min on 32 vCPUs (Intel Xeon).", "r²SCAN relaxation, 6 runs (spin-polarised): from 2.6 min (14 atoms, 135 k-points, 10 steps) to 12 min (28 atoms, 75 k-points, 9 steps) on 16 vCPUs, summing to 41 min.", "r²SCAN single point with band energies (14 atoms, 384 k-points, bands at 236 k-points, spin-polarised): 1.8 min on 16 vCPUs (AMD EPYC).", "r²SCAN single point with density of states (14 atoms, 100 k-points, 800-point k-mesh for the density of states, spin-polarised): 66 s on 16 vCPUs (AMD EPYC).", "r²SCAN+SOC single point with density of states (14 atoms, 100 k-points, 800-point k-mesh for the density of states): 12 min on 16 vCPUs (AMD EPYC).", "Together these used 33 vCPU-hours."]}}